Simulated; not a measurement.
{"formula": "CaLuAl3O7", "space_group": "P2_1", "property": "relaxed structure and formation energy", "method": {"name": "r²SCAN", "program": "dft", "known_error": "On oxides and halides in our tests, it missed measured formation enthalpies by 0.07 eV per atom and volumes by 1% on average. Its competing phases and elements may have used any of our builds. Put on one zero, their energies agreed within 0.13 meV per atom in nine of ten, but about one magnetic run in fifty ended in another state."}, "notes": ["A learned potential took the relaxation's first steps, and DFT finished it. No distortion of lower symmetry was looked for, except any that an order of spins or orbitals brings, so the crystal may be unstable against one.", "The hull is built from a list of measured and predicted phases of these elements, in the same method. Most of those were relaxed by a learned potential and then loosely by DFT, which in a few left the potential's cell as it was.", "A label such as Al1 counts that element's sites, in the structure's order.", "The formation energy is relative to fcc Ca, hcp Lu (ferromagnetic in r²SCAN, unlike the real metal; the moments lower that metal by about 25 meV per Lu atom), fcc Al and O₂ molecules.", "The gap in r²SCAN is typically 20 to 30% too narrow, by our tests."], "values": {"formation_energy_eV_per_atom": -3.402, "energy_above_hull_meV_per_atom": 48, "cohesive_energy_eV_per_atom": 6.49, "band_gap_eV": 4.77, "gap_is_direct": false, "least_direct_gap_eV": 4.97, "density_g_per_cm3": 4.62, "volume_Å3_per_atom": 12.23, "magnetic_order": "none", "dimensions_of_bonding": 3, "is_polar": true, "nearest_neighbours_Å": {"Al–O": 1.73, "Lu–O": 2.24, "Ca–O": 2.36}, "neighbours": {"Ca": "8 O (6 at 2.36 to 2.61 and 2 at 3.00 to 3.08 Å) and 1 Al at 3.08 Å", "Lu": "8 O at 2.24 to 2.82 Å", "Al1, Al2 and Al3": "4 O at 1.73 to 1.77 Å [AlO₄ tetrahedron, angles 97 to 118°]", "O1": "1 Al at 1.73 Å, 1 Lu at 2.30 Å and 2 Ca at 2.48 and 2.50 Å", "O2": "1 Al at 1.73 Å, 2 Lu at 2.30 and 2.59 Å and 1 Ca at 2.61 Å", "O3": "2 Al at 1.75 and 1.77 Å (108° apart) and 2 Lu at 2.32 and 2.82 Å", "O4 and O6": "2 Al at 1.74 to 1.76 Å (114 to 127° apart), 1 Ca at 2.40 to 2.46 Å and 1 Lu at 2.33 to 2.59 Å", "O5": "2 Al at 1.75 Å (114° apart), 1 Lu at 2.24 Å and 1 Ca at 3.08 Å", "O7": "2 Al at 1.73 and 1.74 Å (123° apart) and 2 Ca at 2.36 and 3.00 Å"}, "shortest_distances_of_other_pairs_Å": {"Al–Al": 2.85, "Lu–Al": 3.03, "Ca–Lu": 3.48}, "lowest_mixture_of_other_formulas": [{"formula": "Lu3Al5O12", "space_group": "Ia-3d", "share_of_atoms": 0.556, "formation_energy_eV_per_atom": -3.556, "structure_is_from": "the Materials Project"}, {"formula": "Ca5Al6O14", "space_group": "Cmc2_1", "share_of_atoms": 0.347, "formation_energy_eV_per_atom": -3.314, "structure_is_from": "the Materials Project"}, {"formula": "CaAl2O4", "space_group": "P2_1/m", "share_of_atoms": 0.097, "formation_energy_eV_per_atom": -3.327, "structure_is_from": "the Materials Project"}], "energy_above_that_mixture_meV_per_atom": 48}, "structure": {"cell": {"a": 5.01, "b": 7.655, "c": 7.655, "beta": 91.04}, "sites": [["Ca", "2a", 0.0226, 0, 0.086], ["Lu", "2a", 0.0082, 0.3269, 0.4024], ["Al", "2a", 0.4534, 0.5156, 0.5985], ["Al", "2a", 0.461, 0.8052, 0.8865], ["Al", "2a", 0.4963, 0.1615, 0.742], ["O", "2a", 0.1957, 0.3003, 0.1316], ["O", "2a", 0.2017, 0.0132, 0.4082], ["O", "2a", 0.2754, 0.5747, 0.4058], ["O", "2a", 0.2901, 0.9954, 0.8191], ["O", "2a", 0.298, 0.3133, 0.6291], ["O", "2a", 0.3035, 0.6548, 0.7473], ["O", "2a", 0.3287, 0.7663, 0.091]], "relaxed_in": "r²SCAN", "before_relaxation": {"source": "a guess, made by putting other elements into another crystal's structure, and relaxing or resizing it with learned potentials", "space_group": "P2_1", "cell": {"a": 5.011, "b": 7.666, "c": 7.64, "beta": 91.09}, "sites": [["Ca", "2a", 0.0226, 0, 0.0888], ["Lu", "2a", 0.006, 0.3315, 0.4018], ["Al", "2a", 0.4514, 0.5179, 0.5989], ["Al", "2a", 0.4614, 0.8076, 0.8863], ["Al", "2a", 0.4936, 0.1639, 0.741], ["O", "2a", 0.1953, 0.3027, 0.1318], ["O", "2a", 0.2041, 0.0146, 0.4083], ["O", "2a", 0.2747, 0.5792, 0.4061], ["O", "2a", 0.2886, 0.9969, 0.8174], ["O", "2a", 0.2932, 0.3165, 0.6299], ["O", "2a", 0.3021, 0.6571, 0.7481], ["O", "2a", 0.3319, 0.7699, 0.0922]]}}, "notes_on_the_results": {"notes": ["Through its 8 O, Ca shares a face with 1 Lu, edges with 2 Ca, 2 Lu and 3 Al, and corners with 7 Al. Through its 8 O, Lu shares a face with 1 Ca, edges with 2 Ca, 2 Lu and 3 Al, and corners with 7 Al. Through its 4 O, Al1 shares edges with 1 Ca and 2 Lu, and corners with 1 Ca, 2 Lu and 3 Al (Al–O–Al 108 to 127°). Through its 4 O, Al2 shares edges with 2 Ca and 1 Lu, and corners with 2 Ca, 1 Lu and 3 Al (Al–O–Al 114 to 127°). Through its 4 O, Al3 shares corners with 4 Ca, 4 Lu and 4 Al (Al–O–Al 108 to 123°).", "Another structure of this formula, one built by analogy with a form of CaNdAl₃O₇, in space group Cmm2, lies 3 meV per atom above the crystal, which counts as a tie, and has nearly the same volume.", "The relaxed crystal is itself among the listed phases, one built by analogy with a form of CaLaAl₃O₇.", "No moments survive from a start with parallel spins.", "The band gap is indirect, from the zone-boundary point k = (0.5, 0, 0) to Γ. The least direct gap lies at Γ. Here k is in the reciprocal axes of the conventional cell."]}, "run_times": {"relaxation_and_ground_state": ["The learned potential PET-MAD, first guess at the structure, which DFT may not use (24 atoms): 10 s on 4 vCPUs (Intel Xeon).", "r²SCAN single point, 2 runs (24 atoms): 12 s (45 k-points, spin-polarised) and 18 s (128 k-points) on 16 vCPUs (Intel Xeon).", "r²SCAN relaxation (24 atoms, 45 k-points, 5 steps): 15 s on 16 vCPUs (Intel Xeon).", "r²SCAN single point with band energies (24 atoms, 45 k-points, bands at 99 k-points): 27 s on 16 vCPUs (Intel Xeon).", "r²SCAN single point with band energies (24 atoms, 45 k-points, bands at 10 k-points): 23 s on 4 vCPUs (Intel Xeon).", "Together these used 21 vCPU-minutes."]}}